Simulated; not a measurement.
{"formula": "In7AlP8", "space_group": "F-43m", "property": "Seebeck coefficient against doping and temperature", "of": {"carriers": "electrons"}, "method": {"name": "Boltzmann equation at a constant relaxation time, on HSE06's bands with spin–orbit coupling, as our own script fitted them to its levels and r²SCAN's", "program": "The DFT code and BoltzTraP2 26.3.1"}, "notes": ["BoltzTraP2 interpolated the bands from 77 k-points that symmetry leaves distinct, and misses further points near the edges by about 1 meV.", "Each mass is that of one parabolic band with as many electrons and the same conductivity or Seebeck coefficient.", "While one sign of carrier conducts, the coefficient depends on how the relaxation time changes with energy, and not on its length. The second set of values has scattering in proportion to the density of states, which in doped crystals missed measurements by more, nearly always falling short, and sometimes had the wrong sign.", "Doping only moves the Fermi level in the static crystal's bands, which is crude at 10²¹ per cm³. Phonon drag and polarons are left out, and whether the crystal can be so doped or so heated isn't calculated.", "The remaining notes are on the crystal's structure and ground state.", "The gap in r²SCAN+rVV10 is typically 20 to 30% too narrow, by our tests."], "caution": "Some of these results are doubtful; see the notes after them.", "values": {"net_doping_per_cm3": [1e+18, 1e+19, 1e+20, 1e+21], "seebeck_coefficient_microvolt_per_K": {"300 K": [-220, -74, -21, null], "600 K": [-309, -136, -58, null], "900 K": [-372, -190, -105, null]}, "seebeck_coefficient_with_scattering_by_density_of_states_microvolt_per_K": {"300 K": [-170, -39, 29, null], "600 K": [-251, -83, 29, null], "900 K": [-303, -120, 15, null]}, "conductivity_over_relaxation_time_1e18_per_ohm_m_s": {"300 K": [0.23, 2.0, 12, null], "600 K": [0.21, 1.9, 11, null], "900 K": [0.19, 1.7, 11, null]}, "undoped_seebeck_coefficient_microvolt_per_K": {"900 K": -546}, "undoped_seebeck_coefficient_with_scattering_by_density_of_states_microvolt_per_K": {"900 K": -930}, "undoped_conductivity_over_relaxation_time_1e18_per_ohm_m_s": {"900 K": 0.00013}, "undoped_carriers_of_each_sign_per_cm3": {"900 K": 560000000000000.0}, "fermi_level_above_the_conduction_band_bottom_eV": {"300 K": [0.01, 0.13, 0.48, null], "600 K": [-0.05, 0.11, 0.45, null], "900 K": [-0.14, 0.07, 0.4, null]}, "conductivity_mass_in_electron_masses": {"300 K": [0.12, 0.14, 0.24, null], "600 K": [0.13, 0.15, 0.25, null], "900 K": [0.15, 0.16, 0.27, null]}, "seebeck_mass_in_electron_masses": {"300 K": [0.11, 0.12, 0.15, null], "600 K": [0.12, 0.12, 0.21, null], "900 K": [0.13, 0.14, 0.27, null]}, "highest_power_factor_over_relaxation_time_1e10_W_per_m_K2_s": {"300 K": 1.3, "600 K": 5.8, "900 K": 21}, "doping_at_that_power_factor_per_cm3": {"300 K": 3e+18, "600 K": 1e+20, "900 K": 2e+20}, "seebeck_coefficient_at_that_power_factor_microvolt_per_K": {"300 K": -136, "600 K": -65, "900 K": -115}, "with_a_coefficient_of_at_least_100_microvolt_per_K": {"highest_power_factor_over_relaxation_time_1e10_W_per_m_K2_s": {"600 K": 3.5}, "doping_at_that_power_factor_per_cm3": {"600 K": 1e+19}, "seebeck_coefficient_at_that_power_factor_microvolt_per_K": {"600 K": -138}}, "gap_of_these_bands_eV": 1.71}, "structure": {"cell": {"a": 11.663}, "sites": [["In", "4a", 0, 0, 0], ["In", "24g", 0.0006, 0.25, 0.25], ["Al", "4b", 0.5, 0.5, 0.5], ["P", "16e", 0.3806, 0.3806, 0.3806], ["P", "16e", 0.875, 0.875, 0.875]], "relaxed_in": "r²SCAN+rVV10", "starting_structure": "an ordered model of a disordered alloy, made by putting other elements into a structure from the Materials Project or the Crystallography Open Database and relaxing it with the learned potential PET-OMat"}, "ground_state": {"method": "r²SCAN+rVV10", "program": "dft", "energy_above_hull_meV_per_atom": 9, "magnetic_order": "none"}, "notes_on_the_results": {"notes": ["The bands are r²SCAN's, corrected by a fit to HSE06's own levels at 33 k-points. Near the edges the fit misses a point that is left out of it by about 2 meV, on average.", "The bands have a gap of 1.71 eV, against a gap of 1.35 eV in r²SCAN with spin–orbit coupling.", "Within 0.3 eV of their bottom, the conduction bands have minima at Γ (one valley).", "The undoped values hang on the gap, and the coefficient above all on the assumption that electrons and holes have the same relaxation time. At 900 K they hold only for a perfect crystal, since a real one's defects can outnumber so few carriers. At 900 K the coefficient can be tens of μV/K off, since the sums count no state over 18 kT from the Fermi level. At 300 and 600 K the gap is too wide for the sums to give them.", "A null Seebeck coefficient at one doping is where the Fermi level would lie over 0.5 eV beyond the gap, which wasn't calculated.", "The highest power factor is sought among the dopings of 10¹⁷ to 10²¹ per cm³ that give the coefficient the carriers' own sign, and leave the Fermi level within 0.5 eV of the gap. At 600 and 900 K it is still rising at one of those limits. At 600 K its coefficient is under 100 μV/K in size, so the carriers' own conduction of heat would leave a poor thermoelectric."], "on_the_method": {"known_error": "In our only tests with gaps over 1 eV in r²SCAN, on three oxides and TiCoSb, whose gaps reach 2.2 eV, it fell short of all 14 measured coefficients, typically by a third."}}, "run_times": {"this_property": ["r²SCAN single point, 2 runs (16 atoms): 6 s (3×3×3 k-mesh) and 10 s (5×5×5 k-mesh) on 4 vCPUs (AMD EPYC).", "r²SCAN single point with band energies, 2 runs (16 atoms, 3×3×3 k-mesh): 11 s (bands at 2 k-points) and 14 s (bands at 22 k-points) on 4 vCPUs (AMD EPYC).", "r²SCAN+SOC single point with band energies, 5 runs (16 atoms, 3×3×3 k-mesh): from 10 s (bands at 3 k-points) to 49 s (bands at 38 k-points) on 16 vCPUs (AMD EPYC), summing to 2.2 min.", "Gaussian-process model of a hybrid's correction to the bands, 3 runs: 1 to 2 s each on 4 vCPUs (AMD EPYC), summing to 5 s.", "HSE06+SOC single point with band energies, 2 runs (16 atoms, 2×2×2 k-mesh, light settings): 5.3 min (bands at 12 k-points) and 7.6 min (bands at 18 k-points) on 16 vCPUs (AMD EPYC).", "BoltzTraP2, band interpolation and Boltzmann transport (16 atoms, 36 bands, 77 irreducible k-points): 9 s on 4 vCPUs (AMD EPYC).", "BoltzTraP2, band interpolation and search for valleys (16 atoms, 36 bands, 77 irreducible k-points): 5 s on 4 vCPUs (AMD EPYC).", "Together these used 4.1 vCPU-hours."]}}